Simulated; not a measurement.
{"material": "amorphous SiO₂/largely crystalline HfO₂ with an oxide layer of 50% Ce and 50% Li", "family": "dipole layers between amorphous silica and largely crystalline hafnia", "design": {"dopant": "Li", "codopant": "Ce", "share": 50}, "added_cations_1e14_per_cm2": {"Ce": 3.63, "Li": 3.63}, "method": "Learned potentials made this structure. NEP89 quenched the two films, and PET-MAD relaxed them, and then, with every mass set to 25 u, melted the middle of the stack at 5000 K, held it at 3200 K for 4.5 ps, cooled it to 1400 K in 9 ps and then to 100 K, and relaxed it. r²SCAN at 500 eV (PAW, Γ point, dipole correction) then relaxed it for up to 12 steps, towards 0.12 eV/Å. Atoms tagged 0 stayed where the potentials put them, and those tagged 2 moved as one body. The undoped stacks' and crystalline oxides' values were calculated beforehand in the DFT code, with the same PAW files. A threshold shift is the vacuum step of a blank, which is the same stack with a layer of HfO₂, less this stack's.", "check_against_measurements": "This method missed its check: for six elements, differences between mean shifts were 0.32 V off, where 0.25 was allowed and predicting no change gives 0.44. That supports a large change's direction, and not its size. The other quantities are unchecked. No measured shift was compared for Ce. No measured shift was compared for Li.", "limits": "There is no silicon channel, gate metal or fixed charge, and the layer was put at the interface by hand. The potentials have no explicit long-range electrostatics. PET-MAD's energies favour large dipoles more than r²SCAN's do, so it probably exaggerates differences between layers. The slab's free faces can set its gap. The melt's height is fixed by an assumed volume for each oxide, which the added thickness mostly repeats.", "note": "This is one small glass. Its step scatters from glass to glass by 0.6 to 1.2 V, depending on the layer, so only the mean of many is a prediction. A state's shares are as the DFT code divides it among the atoms, and another division would give other shares.", "zero_of_the_shifts": "The blank only adds HfO₂ to HfO₂, which should shift nothing, yet its vacuum step lies 0.26 ± 0.05 V from that of the stack with no layer, for an unknown cause. So the zero of these shifts is unsure by about that much, and those from the blank were mostly more negative than the measured ones.", "threshold_shift_of_all_cells_V": {"mean": -0.729, "standard_error": 0.064, "cells": 121, "mean_from_the_stack_with_no_layer": -0.467}, "r2SCAN": {"vacuum_step_hafnia_less_silica_eV": -0.838, "slab_gap_eV": 1.203, "highest_filled_state_shares": {"Si": 0.0, "O": 0.91, "Hf": 0.04, "Li": 0.02, "Ce": 0.03}, "lowest_empty_state_shares": {"Si": 0.0, "O": 0.04, "Hf": 0.0, "Li": 0.0, "Ce": 0.96}, "threshold_shift_V": -0.767, "largest_force_left_eV_per_angstrom": 0.143, "dopants": {"Ce": {"effective_coordination_number": 4.29, "oxygen_bond_angstrom": 2.197, "share_of_its_oxygens_on_Si": 0.47, "share_of_its_oxygens_on_Hf": 0.59}, "Li": {"effective_coordination_number": 3.74, "oxygen_bond_angstrom": 2.034, "share_of_its_oxygens_on_Si": 0.4, "share_of_its_oxygens_on_Hf": 0.73}}, "Si_O_Si_bridges": 42, "oxygens_on_one_Si": 12, "O_O_bonds": 0}, "structure_from_the_learned_potentials": {"cell_angstrom": [10.5, 10.5, 29.0], "elements": "Si Si O O Si O O Si O Si Si Si O O O O Si Si O O O O Si O O O O O Si O Si O O O O O Si O Si O Si O O O O O O O O O Si O Si Si Si Si O Si O O O O O Si Si O O O O O O Si O Hf O Hf O O O O O O O O O Hf O Hf Hf O O O O O O Hf Hf O Hf Hf O O O O O O Hf Hf O Hf Hf Hf O O Hf O Hf O O Hf O Hf O O Hf Hf O Hf O O O O O O Hf O O O O Hf O Hf O O O O O O Li Ce O Ce Li O Li Ce Ce O O O Li O", "tags": "011000010001101000101101010110100101011010111000000101110001111011010101222121111121211212211212111121122221112122212222222212112221112211221111111111111111111111", "positions_angstrom": [[4.136, 7.156, 6.574], [7.399, 1.778, 12.887], [6.338, 4.442, 10.517], [8.192, 3.64, 8.893], [0.783, 10.255, 6.226], [3.46, 0.611, 9.258], [5.888, 6.121, 8.793], [3.789, 5.365, 12.936], [10.328, 5.417, 8.171], [1.398, 2.364, 6.72], [1.23, 7.497, 6.145], [8.546, 9.59, 12.907], [0.07, 2.241, 10.67], [1.045, 3.868, 6.296], [0.846, 4.063, 12.205], [9.166, 0.664, 9.091], [3.33, 0.616, 7.651], [4.938, 7.411, 9.19], [7.575, 8.284, 12.897], [4.761, 0.127, 7.112], [3.583, 0.973, 14.733], [1.483, 8.354, 11.164], [5.347, 4.935, 7.771], [0.858, 10.372, 9.856], [4.253, 4.158, 8.68], [7.536, 0.246, 12.343], [7.31, 9.97, 7.327], [4.887, 2.296, 10.539], [0.169, 9.084, 10.566], [4.71, 5.647, 6.455], [7.864, 3.894, 10.5], [0.608, 2.029, 8.101], [0.932, 1.259, 5.591], [2.534, 1.894, 11.465], [3.703, 7.352, 8.133], [3.948, 4.576, 11.504], [5.804, 9.42, 7.396], [4.182, 10.376, 11.735], [0.053, 5.333, 11.516], [8.168, 1.87, 6.946], [0.112, 1.238, 9.419], [9.794, 10.191, 6.823], [8.455, 2.194, 14.029], [5.125, 3.953, 15.78], [1.714, 9.071, 17.906], [0.265, 6.257, 5.702], [1.03, 7.616, 7.775], [5.348, 8.243, 6.328], [2.071, 10.156, 7.245], [5.714, 8.797, 8.899], [7.937, 3.423, 7.319], [7.74, 2.671, 11.559], [8.584, 0.428, 7.57], [3.817, 1.089, 10.761], [4.817, 3.897, 10.301], [1.543, 7.618, 12.592], [6.418, 3.913, 7.142], [10.377, 4.962, 6.609], [2.784, 7.264, 5.718], [2.821, 6.652, 12.652], [0.848, 5.967, 10.255], [9.03, 4.92, 11.091], [5.896, 0.739, 16.035], [0.256, 6.779, 8.94], [5.196, 0.63, 14.586], [9.707, 9.452, 11.775], [2.973, 2.084, 7.021], [9.897, 8.0, 9.602], [0.846, 8.879, 5.375], [0.254, 6.5, 12.722], [8.918, 4.305, 6.364], [1.086, 2.462, 11.915], [3.483, 0.306, 23.561], [10.102, 7.304, 22.097], [5.969, 2.054, 21.797], [8.649, 5.518, 19.499], [5.966, 5.553, 21.804], [6.552, 7.083, 16.296], [5.882, 1.707, 13.541], [9.797, 2.046, 17.916], [4.664, 5.691, 17.823], [2.134, 7.007, 19.191], [0.717, 9.052, 21.805], [1.866, 2.001, 17.805], [0.715, 5.555, 21.81], [0.646, 3.667, 18.048], [9.718, 8.993, 17.951], [2.19, 2.055, 23.189], [5.625, 0.285, 17.989], [8.731, 3.803, 23.566], [8.692, 2.059, 21.602], [7.543, 3.975, 19.094], [4.549, 0.232, 19.901], [3.445, 2.061, 21.605], [9.616, 0.287, 19.88], [10.102, 3.804, 22.094], [3.182, 2.09, 19.499], [2.102, 4.637, 16.846], [10.121, 1.395, 14.826], [0.531, 0.301, 18.193], [5.967, 9.053, 21.802], [0.792, 1.582, 13.237], [9.933, 7.326, 19.953], [3.443, 9.052, 21.608], [3.48, 3.804, 23.564], [8.689, 5.553, 21.609], [2.188, 5.553, 23.194], [3.236, 9.017, 19.42], [6.894, 1.414, 19.011], [8.422, 8.864, 19.474], [2.188, 9.052, 23.192], [0.494, 7.366, 18.097], [8.731, 0.306, 23.556], [8.73, 7.304, 23.567], [7.437, 9.052, 23.19], [1.991, 0.311, 19.67], [10.105, 0.304, 22.089], [6.29, 3.803, 23.615], [3.44, 5.553, 21.607], [7.439, 2.055, 23.186], [3.48, 7.303, 23.562], [4.855, 0.304, 22.091], [6.292, 0.306, 23.615], [1.04, 3.802, 23.621], [3.577, 5.547, 19.436], [7.437, 5.552, 23.192], [2.984, 4.482, 14.079], [8.547, 2.212, 19.505], [1.042, 0.305, 23.615], [1.04, 7.306, 23.625], [6.289, 7.304, 23.618], [4.196, 9.312, 17.677], [4.542, 7.389, 19.985], [0.721, 0.249, 16.116], [4.852, 3.804, 22.09], [8.691, 9.05, 21.607], [4.441, 2.098, 17.925], [9.99, 3.792, 19.955], [0.717, 2.056, 21.802], [4.852, 7.302, 22.091], [1.696, 8.768, 13.71], [5.078, 6.041, 15.843], [10.042, 5.496, 17.927], [4.589, 3.764, 20.022], [2.128, 3.937, 19.428], [5.149, 9.532, 14.219], [0.258, 3.331, 15.615], [5.105, 6.072, 13.588], [7.488, 8.631, 16.385], [3.505, 2.891, 16.037], [7.46, 7.078, 19.384], [5.468, 8.378, 12.484], [5.85, 3.374, 18.646], [7.012, 9.358, 18.174], [5.922, 7.337, 18.309], [1.08, 5.281, 15.096], [2.511, 9.006, 15.776], [4.682, 7.394, 10.764], [3.449, 7.24, 15.587], [9.214, 10.087, 14.283], [2.619, 0.306, 13.046], [0.804, 7.179, 16.086]]}, "structure_after_r2SCAN": {"cell_angstrom": [10.5, 10.5, 29.0], "elements": "Si Si O O Si O O Si O Si Si Si O O O O Si Si O O O O Si O O O O O Si O Si O O O O O Si O Si O Si O O O O O O O O O Si O Si Si Si Si O Si O O O O O Si Si O O O O O O Si O Hf O Hf O O O O O O O O O Hf O Hf Hf O O O O O O Hf Hf O Hf Hf O O O O O O Hf Hf O Hf Hf Hf O O Hf O Hf O O Hf O Hf O O Hf Hf O Hf O O O O O O Hf O O O O Hf O Hf O O O O O O Li Ce O Ce Li O Li Ce Ce O O O Li O", "tags": "011000010001101000101101010110100101011010111000000101110001111011010101222121111121211212211212111121122221112122212222222212112221112211221111111111111111111111", "positions_angstrom": [[4.136, 7.156, 6.574], [7.485, 1.699, 12.757], [6.375, 4.428, 10.531], [8.192, 3.64, 8.893], [0.783, 10.255, 6.226], [3.46, 0.611, 9.258], [5.888, 6.121, 8.793], [3.935, 5.462, 12.736], [10.328, 5.417, 8.171], [1.398, 2.364, 6.72], [1.23, 7.497, 6.145], [8.656, 9.52, 12.913], [0.09, 2.259, 10.665], [1.045, 3.868, 6.296], [0.863, 4.092, 12.224], [9.166, 0.664, 9.091], [3.33, 0.616, 7.651], [4.938, 7.411, 9.19], [7.716, 8.198, 12.754], [4.761, 0.127, 7.112], [3.719, 1.022, 14.597], [1.558, 8.285, 10.999], [5.347, 4.935, 7.771], [0.873, 10.382, 9.826], [4.253, 4.158, 8.68], [7.609, 0.128, 12.27], [7.31, 9.97, 7.327], [4.903, 2.313, 10.507], [0.226, 9.077, 10.532], [4.71, 5.647, 6.455], [7.895, 3.876, 10.485], [0.608, 2.029, 8.101], [0.932, 1.259, 5.591], [2.541, 1.902, 11.471], [3.703, 7.352, 8.133], [3.943, 4.666, 11.325], [5.804, 9.42, 7.396], [4.287, 10.409, 11.66], [0.055, 5.351, 11.492], [8.168, 1.87, 6.946], [0.111, 1.246, 9.421], [9.794, 10.191, 6.823], [8.526, 2.081, 13.911], [5.771, 4.08, 15.178], [1.957, 8.921, 17.537], [0.265, 6.257, 5.702], [1.03, 7.616, 7.775], [5.348, 8.243, 6.328], [2.071, 10.156, 7.245], [5.714, 8.797, 8.899], [7.937, 3.423, 7.319], [7.817, 2.571, 11.428], [8.584, 0.428, 7.57], [3.823, 1.128, 10.742], [4.859, 3.9, 10.247], [1.572, 7.637, 12.473], [6.418, 3.913, 7.142], [10.377, 4.962, 6.609], [2.784, 7.264, 5.718], [2.693, 6.509, 12.671], [0.867, 5.926, 10.22], [9.037, 4.908, 11.103], [6.112, 0.784, 15.73], [0.256, 6.779, 8.94], [5.285, 0.611, 14.364], [9.883, 9.472, 11.833], [2.973, 2.084, 7.021], [9.883, 7.994, 9.613], [0.846, 8.879, 5.375], [0.219, 6.578, 12.625], [8.918, 4.305, 6.364], [1.081, 2.465, 11.933], [3.717, 0.148, 23.112], [10.337, 7.146, 21.649], [6.203, 1.896, 21.349], [8.894, 5.366, 19.047], [6.201, 5.395, 21.356], [6.894, 7.189, 15.967], [5.932, 1.678, 13.289], [9.862, 1.742, 17.248], [4.826, 5.428, 17.247], [2.403, 6.852, 18.758], [0.952, 8.894, 21.356], [1.961, 1.82, 17.531], [0.95, 5.396, 21.362], [0.846, 3.513, 17.554], [9.944, 8.8, 17.489], [2.424, 1.897, 22.741], [5.86, 0.181, 17.652], [8.966, 3.645, 23.117], [8.927, 1.901, 21.153], [7.831, 3.823, 18.585], [4.787, 0.081, 19.485], [3.68, 1.903, 21.157], [9.858, 0.148, 19.424], [10.337, 3.646, 21.646], [3.347, 1.975, 19.099], [2.335, 4.478, 16.408], [10.126, 1.4, 14.942], [0.788, 0.111, 17.821], [6.202, 8.895, 21.353], [0.789, 1.603, 13.252], [10.197, 7.173, 19.515], [3.678, 8.894, 21.16], [3.715, 3.645, 23.115], [8.924, 5.395, 21.16], [2.423, 5.394, 22.745], [3.476, 8.86, 19.022], [7.056, 1.361, 18.702], [8.687, 8.694, 19.049], [2.423, 8.894, 22.744], [0.755, 7.205, 17.68], [8.966, 0.148, 23.107], [8.964, 7.146, 23.119], [7.672, 8.894, 22.741], [2.236, 0.123, 19.312], [10.34, 0.146, 21.64], [6.525, 3.644, 23.166], [3.674, 5.395, 21.159], [7.674, 1.897, 22.737], [3.714, 7.145, 23.114], [5.09, 0.146, 21.642], [6.527, 0.148, 23.166], [1.274, 3.644, 23.172], [3.854, 5.398, 18.978], [7.672, 5.394, 22.744], [3.362, 4.453, 13.904], [8.8, 2.035, 19.016], [1.277, 0.147, 23.167], [1.274, 7.148, 23.176], [6.524, 7.146, 23.169], [4.442, 9.223, 17.276], [4.82, 7.231, 19.504], [0.996, 0.104, 15.745], [5.086, 3.645, 21.641], [8.926, 8.892, 21.158], [4.648, 2.007, 17.555], [10.244, 3.564, 19.449], [0.952, 1.898, 21.353], [5.087, 7.144, 21.643], [1.834, 8.848, 13.481], [5.476, 6.13, 15.416], [10.289, 5.375, 17.494], [4.829, 3.631, 19.589], [2.391, 3.85, 18.922], [5.209, 9.503, 14.058], [0.306, 3.341, 15.419], [5.259, 6.257, 13.22], [8.102, 8.678, 15.934], [4.148, 3.113, 15.721], [7.723, 6.928, 18.923], [5.672, 8.578, 12.211], [6.164, 3.085, 18.432], [7.28, 9.309, 17.82], [6.229, 7.387, 17.887], [1.3, 5.202, 14.727], [2.866, 9.024, 15.461], [4.61, 7.422, 10.743], [3.77, 7.236, 15.284], [9.132, 9.967, 14.378], [2.46, 0.443, 13.095], [1.087, 7.052, 15.664]]}, "run_times": ["melt and quench of 2 cells with the learned potential PET-MAD, 64 runs (162 atoms): 2,129 to 5,358 s each on 4 vCPUs (AMD EPYC, Intel Xeon).", "r²SCAN relaxation, 128 runs (162 atoms): 332 to 5,263 s each on 16 vCPUs (AMD EPYC, Intel Xeon).", "HSE06 single point, 4 runs (162 atoms): 456 to 1,578 s each on 16 vCPUs (AMD EPYC, Intel Xeon)."]}